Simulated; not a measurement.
{"material": "amorphous Al₆₈Si₃₂ oxide", "family": "amorphous high-κ oxides", "design": {"base": "Al", "second": "Si", "second_percent": 32, "third": null, "third_percent": 0, "fourth": null, "fourth_percent": 0, "nitrogen": 0}, "nominal_atomic_percent": {"Al": 25.56, "O": 62.41, "Si": 12.03}, "method": "One cell of this glass, which learned potentials quenched from the melt and DFT then relaxed. One cell's values scatter about the glass's. Springs kept the hot anions from pairing. So fast a quench leaves more disorder than a real glass has, and the composition may really crystallise or unmix. VASP then calculated the cells in r²SCAN+rVV10 at one k-point, without spin. A cell counts as relaxed if no force is over 0.15 eV/Å. A learned potential proposes how the ions follow a strain or a field, and directions in which it slides are pinned. That can leave one cell's modulus a fifth too high. The moduli are Voigt's averages, an upper bound. Neighbours are counted within 1.32 times the cation's usual distance to its three nearest anions, and their means are over the cations. The mean bond length averages each kind of bond's median. The formation energy is from the elements' crystals and molecules, whose runs had their own cutoff and k-meshes, with no correction. The electrons' responses are plain r²SCAN's. The spectrum is of independent electrons on a finer mesh, with the empty bands raised by HSE06's shift. Tauc's line is fitted where α is 30,000 to 200,000 per cm, and no gap is given where it ends well below the cells' lowest transitions. The index is at 633 nm, from ε∞ in a finite field, with that spectrum's dispersion.", "check_against_measurements": {"summary": "Against measurements on dense films and bulk glasses of oxides and oxynitrides, this method's mean error, and its root-mean-square error in a change, were: density 1% low and 5% (45 cases); Young's modulus 18% low and 21% (29 cases); index 1% high and 3% (34 cases); dielectric constant κ 3% low and 37% (76 cases); Tauc gap 13% low and 23% (31 cases, and 1 with no value). Over amorphous materials of all sorts, they were 1% high and 2% for 50 bond lengths, and 1% high and 13% for 53 coordination numbers. No formation energy or thermal conductivity was compared.", "properties": {"density": {"bar": "met", "least_change_taken_as_resolved": "12%"}, "Young's modulus": {"bar": "missed, with an error in a change of 21% (23% among films), against a bar of 11% and 64% for predicting no change", "least_change_taken_as_resolved": "26%"}, "refractive index": {"bar": "missed, with an error in a change of 4.1% among films, against a bar of 3.5% and 19% for predicting no change", "least_change_taken_as_resolved": "7%"}, "dielectric constant κ": {"bar": "missed, with an error in a change of 37% (45% among films), against a bar of 15% and 90% for predicting no change", "least_change_taken_as_resolved": "57%"}, "Tauc gap": {"bar": "missed, with an error in a change of 23%, against a bar of 9% and 39% for predicting no change", "least_change_taken_as_resolved": "26%"}, "mean bond length": {"bar": "missed, with an error in a change of 2.7% among films, against a bar of 2% and 22% for predicting no change", "least_change_taken_as_resolved": "4%"}, "mean coordination number": {"bar": "missed, with an error in a change of 13% (15% among films), against a bar of 10% and 69% for predicting no change", "least_change_taken_as_resolved": "17%"}}}, "atoms_in_the_cell": {"Al": 26, "O": 63, "Si": 12}, "density_g_per_cm3": 2.937, "youngs_modulus_gpa": 135.253, "mean_coordination": 4.526, "mean_bond_length_angstrom": 1.771, "formation_energy_ev_per_atom": -3.095, "static_dielectric_constant": 6.72, "refractive_index": 1.622, "tauc_gap_ev": 5.82, "bulk_modulus_gpa": 85.137, "shear_modulus_gpa": 54.748, "electronic_dielectric_constant": 2.596, "hse06_gap_between_levels_at_gamma_ev": 5.696, "failures": [], "structure_from_the_learned_potential": {"cubic_cell_side_angstrom": 10.514, "positions_angstrom": {"Al": [[10.244, 3.966, 9.207], [7.312, 3.642, 5.168], [9.978, 4.861, 1.246], [1.002, 4.442, 6.646], [0.35, 10.409, 9.831], [8.245, 1.2, 9.118], [3.216, 0.309, 4.439], [6.061, 5.969, 2.219], [7.439, 7.084, 5.778], [1.662, 2.647, 1.005], [4.64, 8.123, 4.842], [4.817, 2.674, 5.121], [6.555, 1.768, 6.991], [9.101, 6.794, 10.207], [9.955, 3.055, 3.406], [4.386, 6.778, 7.364], [9.487, 8.783, 5.422], [6.569, 10.043, 4.636], [8.5, 8.66, 8.494], [6.061, 8.388, 10.052], [6.596, 0.532, 1.299], [1.167, 6.794, 8.752], [4.994, 1.075, 9.636], [9.443, 1.895, 0.93], [8.963, 10.433, 3.347], [6.334, 4.877, 7.792]], "O": [[3.304, 2.784, 1.5], [3.891, 6.465, 5.607], [6.277, 6.375, 6.903], [5.667, 6.894, 0.774], [6.436, 2.071, 4.893], [2.454, 3.517, 7.046], [8.502, 8.126, 6.792], [6.083, 0.084, 6.372], [9.346, 2.478, 9.638], [7.809, 7.915, 10.059], [8.971, 2.812, 4.977], [7.069, 3.599, 6.916], [5.639, 9.962, 0.297], [7.765, 6.202, 2.41], [3.337, 2.149, 4.305], [7.786, 5.314, 4.857], [9.118, 3.402, 1.796], [6.513, 1.479, 8.775], [4.31, 4.673, 0.083], [0.588, 8.854, 6.356], [0.785, 4.001, 0.305], [0.825, 5.141, 8.348], [6.591, 9.056, 8.398], [1.172, 2.903, 2.734], [2.41, 7.325, 7.51], [2.319, 8.195, 4.703], [5.284, 4.333, 4.888], [6.588, 5.185, 9.461], [1.35, 10.459, 8.41], [10.138, 3.393, 7.29], [0.421, 9.169, 0.521], [10.201, 6.729, 1.126], [1.735, 7.814, 2.317], [2.596, 0.107, 6.034], [10.392, 9.244, 3.754], [9.988, 5.054, 3.228], [4.751, 2.378, 6.834], [9.245, 10.21, 8.978], [9.156, 5.083, 10.113], [2.96, 4.687, 3.797], [3.862, 2.447, 9.231], [4.883, 6.604, 3.428], [8.962, 7.324, 4.538], [4.364, 10.378, 8.509], [10.037, 7.533, 8.883], [9.68, 1.321, 2.751], [2.169, 10.348, 3.169], [4.597, 8.48, 6.677], [0.941, 3.488, 5.026], [8.393, 10.107, 4.97], [1.93, 7.086, 10.274], [4.51, 4.806, 7.852], [0.644, 1.298, 0.434], [6.436, 8.206, 4.824], [5.616, 4.249, 2.166], [4.694, 9.878, 4.242], [8.35, 1.445, 7.192], [4.797, 7.135, 9.108], [7.161, 10.437, 2.876], [0.894, 6.11, 5.832], [5.554, 1.981, 0.744], [8.095, 0.847, 0.48], [0.144, 0.95, 6.174]], "Si": [[8.74, 5.984, 3.668], [4.715, 3.411, 1.089], [1.462, 8.948, 3.415], [1.241, 10.449, 6.837], [1.645, 7.488, 6.06], [4.239, 5.457, 4.387], [9.576, 2.142, 6.414], [5.357, 9.664, 7.506], [5.253, 5.856, 10.058], [1.002, 7.729, 0.88], [3.785, 3.28, 7.862], [2.131, 3.311, 3.971]]}}, "structure_relaxed_by_dft": {"cubic_cell_side_angstrom": 10.498, "positions_angstrom": {"Al": [[10.23, 3.955, 9.185], [7.288, 3.636, 5.145], [9.975, 4.845, 1.243], [0.993, 4.436, 6.626], [0.35, 10.391, 9.817], [8.229, 1.203, 9.108], [3.211, 0.309, 4.423], [6.062, 5.985, 2.228], [7.427, 7.081, 5.771], [1.68, 2.637, 0.992], [4.63, 8.117, 4.83], [4.797, 2.668, 5.117], [6.544, 1.766, 6.985], [9.08, 6.78, 10.2], [9.946, 3.044, 3.408], [4.374, 6.769, 7.353], [9.478, 8.774, 5.427], [6.56, 10.034, 4.632], [8.478, 8.651, 8.49], [6.042, 8.38, 10.046], [6.59, 0.532, 1.304], [1.163, 6.781, 8.735], [4.98, 1.061, 9.634], [9.436, 1.889, 0.937], [8.954, 10.408, 3.346], [6.324, 4.871, 7.779]], "O": [[3.315, 2.778, 1.52], [3.868, 6.45, 5.607], [6.263, 6.365, 6.889], [5.655, 6.898, 0.777], [6.416, 2.064, 4.88], [2.454, 3.516, 7.01], [8.488, 8.119, 6.792], [6.079, 0.087, 6.367], [9.34, 2.469, 9.623], [7.794, 7.906, 10.056], [8.945, 2.806, 4.966], [7.054, 3.594, 6.896], [5.627, 9.965, 0.288], [7.767, 6.232, 2.398], [3.322, 2.149, 4.302], [7.757, 5.304, 4.823], [9.1, 3.399, 1.796], [6.496, 1.48, 8.77], [4.297, 4.666, 0.094], [0.599, 8.839, 6.343], [0.792, 3.984, 0.294], [0.824, 5.131, 8.327], [6.575, 9.038, 8.392], [1.169, 2.901, 2.711], [2.409, 7.31, 7.502], [2.335, 8.191, 4.694], [5.264, 4.326, 4.883], [6.575, 5.176, 9.452], [1.349, 10.44, 8.4], [10.118, 3.387, 7.274], [0.434, 9.15, 0.52], [10.196, 6.711, 1.125], [1.746, 7.789, 2.318], [2.598, 0.108, 6.018], [10.381, 9.224, 3.752], [9.987, 5.05, 3.219], [4.744, 2.369, 6.831], [9.229, 10.196, 8.967], [9.144, 5.071, 10.097], [2.94, 4.691, 3.779], [3.831, 2.433, 9.227], [4.871, 6.61, 3.429], [8.964, 7.305, 4.554], [4.346, 10.367, 8.495], [10.02, 7.519, 8.877], [9.671, 1.315, 2.751], [2.171, 10.337, 3.147], [4.585, 8.467, 6.662], [0.92, 3.471, 5.005], [8.385, 10.098, 4.971], [1.941, 7.057, 10.254], [4.5, 4.795, 7.85], [0.655, 1.292, 0.432], [6.429, 8.199, 4.82], [5.624, 4.265, 2.172], [4.691, 9.871, 4.238], [8.333, 1.44, 7.187], [4.78, 7.129, 9.098], [7.156, 10.413, 2.874], [0.894, 6.094, 5.814], [5.555, 1.983, 0.756], [8.086, 0.844, 0.481], [0.141, 0.944, 6.162]], "Si": [[8.741, 5.983, 3.657], [4.725, 3.411, 1.104], [1.467, 8.936, 3.403], [1.245, 10.429, 6.824], [1.657, 7.47, 6.043], [4.22, 5.452, 4.38], [9.554, 2.135, 6.396], [5.342, 9.65, 7.494], [5.237, 5.851, 10.048], [1.016, 7.708, 0.878], [3.769, 3.269, 7.852], [2.121, 3.306, 3.953]]}}, "run_times": ["melt and quench on the learned potential PET-MAD-S 1.6, 3 runs (101 atoms): 3,037 to 3,543 s each on 4 vCPUs (Intel Xeon).", "r²SCAN+rVV10 relaxation in VASP, 6 runs (96 to 101 atoms): 152 to 257 s each on 16 vCPUs (AMD EPYC, Intel Xeon).", "r²SCAN response to a field in VASP, 4 runs (96 to 101 atoms): 457 to 844 s each on 16 vCPUs (AMD EPYC, Intel Xeon).", "r²SCAN+rVV10 force constants in VASP, 4 runs (96 to 101 atoms): 263 to 536 s each on 16 vCPUs (AMD EPYC).", "r²SCAN+rVV10 elastic constants in VASP, 6 runs (96 to 101 atoms): 475 to 1,130 s each on 16 vCPUs (AMD EPYC).", "HSE06 levels in VASP, 4 runs (96 to 101 atoms): 110 to 150 s each on 16 vCPUs (AMD EPYC).", "r²SCAN optical spectrum in VASP, 4 runs (96 to 101 atoms): 323 to 640 s each on 16 vCPUs (AMD EPYC, Intel Xeon).", "r²SCAN response to a field in VASP (again, by damped steps, as the Born charges had missed their sum rule) (101 atoms): 939 s on 16 vCPUs (Intel Xeon).", "melt and quench on the learned potential PET-MAD-S 1.6 (with VASP's single points, to correct its pressure), 3 runs (96 to 101 atoms): 6,021 to 6,425 s each on 4 vCPUs (AMD EPYC)."]}